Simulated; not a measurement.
{"formula": "Sc2AgAu4Al", "space_group": "R-3m", "property": "relaxed structure and formation energy", "method": {"name": "r²SCAN", "program": "our DFT code", "known_error": "On alloys and other crystals with few anions or none in our tests, it missed measured formation enthalpies by 0.05 eV per atom and volumes by 1.5% on average. Its competing phases and elements may have used any of our builds. Put on one zero, their energies agreed within 0.13 meV per atom in nine of ten, but about one magnetic run in fifty ended in another state."}, "notes": ["A learned potential took the relaxation's first steps, and DFT finished it. No distortion of lower symmetry was looked for, except any that an order of spins or orbitals brings, so the crystal may be unstable against one.", "The values with spin–orbit coupling rest on a further run, with no atom moved. All the others leave it out. In our tests on six compounds, our DFT code and VASP differed by 0.01 eV per atom on average in the coupling's effect on the formation energy.", "The hull is built from a list of measured and predicted phases of these elements, in the same method. Most of those were relaxed by a learned potential and then loosely by DFT, which in a few left the potential's cell as it was.", "In our tests the cohesive energies of 22 transition metals missed by 0.4 eV per atom on average, and a compound carries its elements' errors in proportion.", "The states at the Fermi level are averaged over about 0.1 eV.", "A label such as Au1 counts that element's sites, in the structure's order.", "The formation energy is relative to hcp Sc (ferromagnetic in r²SCAN, unlike the real metal; the moments lower that metal by about 40 meV per Sc atom), fcc Ag, fcc Au and fcc Al.", "Our list of phases has no other structure of this formula, so none was compared."], "structure": {"cell": {"a": 4.653, "c": 22.815}, "sites": [["Sc", "6c", 0, 0, 0.2538], ["Ag", "3a", 0, 0, 0], ["Au", "6c", 0, 0, 0.1306], ["Au", "6c", 0, 0, 0.3821], ["Al", "3b", 0, 0, 0.5]], "relaxed_in": "r²SCAN", "before_relaxation": {"source": "a calculated one from the Alexandria database", "space_group": "R-3m", "cell": {"a": 4.7, "c": 22.916}, "sites": [["Sc", "6c", 0, 0, 0.2536], ["Ag", "3a", 0, 0, 0], ["Au", "6c", 0, 0, 0.13], ["Au", "6c", 0, 0, 0.3819], ["Al", "3b", 0, 0, 0.5]]}}, "values": {"formation_energy_eV_per_atom": -0.662, "energy_above_hull_meV_per_atom": 48, "cohesive_energy_eV_per_atom": 4.19, "band_gap_eV": 0.0, "states_at_fermi_level_per_eV_per_atom": 0.46, "unenhanced_sommerfeld_coefficient_mJ_per_K2_per_mol_of_atoms": 1.08, "density_g_per_cm3": 11.79, "volume_Å3_per_atom": 17.82, "magnetic_order": "none", "formation_energy_with_spin_orbit_eV_per_atom": -0.682, "band_gap_with_spin_orbit_eV": 0.0, "states_at_fermi_level_with_spin_orbit_per_eV_per_atom": 0.45, "dimensions_of_bonding": 3, "is_polar": false, "nearest_neighbours_Å": {"Au–Al": 2.69, "Sc–Au": 2.78, "Ag–Au": 2.91}, "neighbours": {"Sc": "8 Au (3 at 2.78, 1 at 2.81 and 4 at 2.93 Å) and 3 Ag at 3.24 Å", "Ag": "8 Au (6 at 2.91 and 2 at 2.98 Å) and 6 Sc at 3.24 Å", "Au1": "3 Al at 2.81 Å, 4 Sc (1 at 2.81 and 3 at 2.93 Å), 1 Ag at 2.98 Å and 6 Au (3 at 3.15 and 3 at 3.27 Å)", "Au2": "1 Al at 2.69 Å, 4 Sc (3 at 2.78 and 1 at 2.93 Å), 3 Ag at 2.91 Å and 3 Au at 3.27 Å", "Al": "8 Au (2 at 2.69 and 6 at 2.81 Å) [cube]"}, "shortest_distances_of_other_pairs_Å": {"Sc–Al": 3.34}, "lowest_mixture_of_other_formulas": [{"formula": "ScAu2", "space_group": "I4/mmm", "share_of_atoms": 0.625, "formation_energy_eV_per_atom": -0.874, "structure_is_from": "the Materials Project"}, {"formula": "AuAl2", "space_group": "Fm-3m", "share_of_atoms": 0.125, "formation_energy_eV_per_atom": -0.483, "structure_is_from": "the Materials Project"}, {"formula": "ScAuAl", "space_group": "P-62c", "share_of_atoms": 0.125, "formation_energy_eV_per_atom": -0.824, "structure_is_from": "the Materials Project"}, {"formula": "Ag", "share_of_atoms": 0.125}], "energy_above_that_mixture_meV_per_atom": 48}, "notes_on_the_results": {"notes": ["No lower state came from starting with parallel or opposed spins."]}, "run_times": {"relaxation_and_ground_state": ["The learned potential PET-MAD, first guess at the structure, which DFT may not use (8 atoms): 16 s on 4 vCPUs (AMD EPYC).", "Our DFT code, r²SCAN single point, 9 runs: from 9 s (8 atoms, 64 k-points, spin-polarised) to 27 s (16 atoms, 128 k-points, spin-polarised, light settings) on 4 vCPUs (AMD EPYC), summing to 2.5 min.", "Our DFT code, r²SCAN single point, 2 runs (16 atoms, 128 k-points, spin-polarised, light settings): 14 to 15 s each on 16 vCPUs (AMD EPYC).", "Our DFT code, r²SCAN relaxation (8 atoms, 256 k-points, 5 steps): 18 s on 4 vCPUs (AMD EPYC).", "Our DFT code, r²SCAN single point with band energies (8 atoms, 338 k-points, bands at 154 k-points): 23 s on 4 vCPUs (AMD EPYC).", "Our DFT code, r²SCAN single point with density of states (8 atoms, 196 k-points, 1,568-point k-mesh for the density of states): 17 s on 4 vCPUs (AMD EPYC).", "Our DFT code, r²SCAN+SOC single point with density of states (8 atoms, 196 k-points, 1,568-point k-mesh for the density of states): 23 s on 16 vCPUs (AMD EPYC).", "Together these used 29 vCPU-minutes."]}}